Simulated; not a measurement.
{"formula": "Sc3CBi", "space_group": "Pm-3m", "property": "plasma frequency and Fermi velocity", "method": {"name": "r²SCAN", "program": "The DFT code and BoltzTraP2 26.3.1", "known_error": "In our tests on 28 metals, its plasma frequencies missed the measured ones by 13% in the median and were mostly too high, most of all in the magnets Fe and FeSn, at 1.7 and 2.6 times the measured."}, "notes": ["BoltzTraP2 interpolated the bands from 91 irreducible k-points. The sums over the Fermi surface are at 300 K, without spin–orbit coupling. The plasma frequency is Drude's, unscreened. All electrons are taken to have one mean free path λ, which isn't calculated. Correlations that make electrons heavier are left out."], "values": {"plasma_frequency_eV": 4.16, "rms_fermi_velocity_1e5_m_per_s": 4.44, "resistivity_times_mean_free_path_1e-16_ohm_m2": 13.0}, "structure": {"cell": {"a": 4.56}, "sites": [["Sc", "3c", 0, 0.5, 0.5], ["C", "1b", 0.5, 0.5, 0.5], ["Bi", "1a", 0, 0, 0]], "relaxed_in": "r²SCAN", "starting_structure": "a calculated one, made by putting other elements into a structure from the Materials Project or the Crystallography Open Database and relaxing it with the learned potential PET-OMat"}, "ground_state": {"method": "r²SCAN", "program": "dft", "energy_above_hull_meV_per_atom": 0, "magnetic_order": "none"}, "notes_on_the_results": {"notes": ["On their own k-mesh, these sums have 0.64 states per eV and atom at the Fermi level."]}, "run_times": {"this_property": ["r²SCAN single point with band energies, 3 runs (5 atoms, 500 k-points): from 4 s (bands at 40 k-points) to 11 s (bands at 320 k-points) on 4 vCPUs (AMD EPYC), summing to 20 s.", "BoltzTraP2, band interpolation and Boltzmann transport, 2 runs (5 atoms, 5 bands): 4 s (91 irreducible k-points) and 5 s (40 irreducible k-points) on 4 vCPUs (AMD EPYC).", "Together these used 1.9 vCPU-minutes."]}}